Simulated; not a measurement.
{"material": "amorphous SiO₂/largely crystalline HfO₂ with an oxide layer of 75% Mg and 25% Ta", "family": "dipole layers between amorphous silica and largely crystalline hafnia", "design": {"dopant": "Mg", "codopant": "Ta", "share": 25}, "added_cations_1e14_per_cm2": {"Mg": 5.44, "Ta": 1.81}, "method": "Learned potentials made this structure. NEP89 quenched the two films, and PET-MAD relaxed them, and then, with every mass set to 25 u, melted the middle of the stack at 5000 K, held it at 3200 K for 4.5 ps, cooled it to 1400 K in 9 ps and then to 100 K, and relaxed it. r²SCAN at 500 eV (PAW, Γ point, dipole correction) then relaxed it for up to 12 steps, towards 0.12 eV/Å. Atoms tagged 0 stayed where the potentials put them, and those tagged 2 moved as one body. The undoped stacks' and crystalline oxides' values were calculated beforehand in the DFT code, with the same PAW files. A threshold shift is the vacuum step of a blank, which is the same stack with a layer of HfO₂, less this stack's.", "check_against_measurements": "This method missed its check: for six elements, differences between mean shifts were 0.32 V off, where 0.25 was allowed and predicting no change gives 0.44. That supports a large change's direction, and not its size. The other quantities are unchecked.", "limits": "There is no silicon channel, gate metal or fixed charge, and the layer was put at the interface by hand. The potentials have no explicit long-range electrostatics. PET-MAD's energies favour large dipoles more than r²SCAN's do, so it probably exaggerates differences between layers. The slab's free faces can set its gap. The melt's height is fixed by an assumed volume for each oxide, which the added thickness mostly repeats.", "note": "This is one small glass. Its step scatters from glass to glass by 0.6 to 1.2 V, depending on the layer, so only the mean of many is a prediction. A state's shares are as the DFT code divides it among the atoms, and another division would give other shares.", "zero_of_the_shifts": "The blank only adds HfO₂ to HfO₂, which should shift nothing, yet its vacuum step lies 0.26 ± 0.05 V from that of the stack with no layer, for an unknown cause. So the zero of these shifts is unsure by about that much, and those from the blank were mostly more negative than the measured ones.", "threshold_shift_of_all_cells_V": {"mean": -0.267, "standard_error": 0.081, "cells": 128, "mean_from_the_stack_with_no_layer": -0.003}, "r2SCAN": {"vacuum_step_hafnia_less_silica_eV": -2.53, "slab_gap_eV": 3.207, "highest_filled_state_shares": {"Si": 0.03, "O": 0.95, "Hf": 0.0, "Mg": 0.01, "Ta": 0.0}, "lowest_empty_state_shares": {"Si": 0.0, "O": 0.36, "Hf": 0.12, "Mg": 0.01, "Ta": 0.51}, "threshold_shift_V": 0.128, "largest_force_left_eV_per_angstrom": 0.113, "dopants": {"Mg": {"effective_coordination_number": 3.91, "oxygen_bond_angstrom": 1.99, "share_of_its_oxygens_on_Si": 0.61, "share_of_its_oxygens_on_Hf": 0.52}, "Ta": {"effective_coordination_number": 5.14, "oxygen_bond_angstrom": 1.951, "share_of_its_oxygens_on_Si": 0.18, "share_of_its_oxygens_on_Hf": 0.91}}, "Si_O_Si_bridges": 39, "oxygens_on_one_Si": 18, "O_O_bonds": 0}, "structure_from_the_learned_potentials": {"cell_angstrom": [10.5, 10.5, 28.0], "elements": "Si O O O O O Si Si Si O O Si O O O O Si O Si O O Si Si O O O Si O O Si O O Si Si O Si O Si O O Si Si Si O O O O O Si O O O O O O O O O Si O O O Si O Si O Si O O O Si O Hf Hf Hf O O O O O O O O O O O O Hf Hf Hf O O Hf Hf Hf O Hf Hf O Hf Hf O O O O O Hf O O O Hf Hf O Hf O O O Hf O Hf O O O O O O O O Hf O O O O O O Hf Hf Hf O Hf O O O O O O O Mg O O O O Mg O Mg Mg O Ta Ta O O Mg Mg", "tags": "1110001011101001010110000001010001111000110010010101001010110110100101012222112221122111111211222121212111221111211122122111122222122121222111221111111111111111111", "positions_angstrom": [[9.788, 5.675, 10.855], [9.036, 4.984, 9.578], [4.854, 0.214, 9.811], [1.648, 9.165, 5.383], [3.771, 7.743, 5.005], [7.476, 1.032, 5.646], [3.035, 2.979, 13.235], [8.667, 5.42, 8.059], [8.372, 1.332, 13.807], [0.243, 10.417, 12.318], [4.562, 2.195, 17.344], [5.131, 8.196, 5.792], [8.376, 9.491, 11.36], [7.151, 5.95, 7.939], [3.136, 3.356, 6.948], [8.408, 7.588, 13.302], [9.757, 3.975, 6.037], [9.018, 4.915, 12.087], [4.71, 3.02, 6.92], [0.695, 2.732, 10.955], [2.106, 4.169, 9.19], [0.182, 9.459, 5.999], [2.316, 7.725, 5.701], [6.136, 0.165, 7.668], [9.752, 8.157, 5.662], [8.655, 4.036, 7.225], [6.038, 0.501, 6.109], [4.703, 6.756, 13.33], [9.465, 2.635, 5.232], [1.63, 3.989, 10.761], [4.958, 1.707, 5.982], [1.26, 6.576, 5.282], [10.224, 6.617, 5.847], [5.694, 6.23, 14.493], [6.405, 3.609, 11.781], [6.185, 3.509, 13.321], [9.35, 6.789, 15.532], [5.891, 5.716, 6.95], [1.317, 1.88, 8.25], [0.708, 3.971, 6.754], [5.844, 1.22, 8.945], [3.67, 6.013, 16.668], [0.189, 0.71, 8.409], [9.818, 6.382, 7.418], [6.856, 7.289, 11.135], [0.458, 9.828, 7.575], [9.933, 0.17, 5.283], [7.172, 1.617, 9.685], [9.016, 1.282, 6.0], [8.686, 1.444, 12.141], [6.062, 6.858, 5.776], [10.167, 0.472, 9.937], [9.345, 1.273, 7.62], [4.539, 5.926, 7.842], [2.87, 3.863, 11.845], [2.402, 7.455, 7.312], [9.503, 7.247, 10.925], [9.585, 5.311, 5.109], [9.445, 0.168, 11.367], [7.863, 5.046, 17.305], [4.741, 8.423, 7.363], [4.975, 5.498, 15.793], [8.189, 7.91, 11.661], [5.104, 2.772, 8.465], [3.815, 9.57, 10.333], [5.697, 9.625, 5.286], [1.774, 3.389, 7.819], [0.861, 5.42, 10.952], [5.662, 4.224, 6.351], [6.465, 7.52, 15.115], [3.788, 7.325, 8.118], [3.872, 7.89, 9.664], [4.312, 4.644, 22.555], [7.812, 9.897, 22.573], [6.062, 1.98, 21.458], [7.812, 0.865, 21.181], [0.62, 7.525, 17.258], [2.062, 3.573, 14.425], [6.064, 8.602, 22.942], [4.313, 3.391, 20.97], [7.816, 8.646, 20.988], [7.637, 2.13, 17.427], [7.459, 10.122, 17.02], [6.06, 5.792, 22.988], [6.059, 0.546, 22.994], [2.463, 1.44, 12.981], [7.214, 2.438, 14.067], [0.553, 3.412, 18.828], [2.772, 1.076, 17.437], [4.402, 3.592, 18.854], [5.965, 4.768, 18.898], [4.312, 0.864, 21.173], [9.502, 6.138, 17.634], [0.522, 3.13, 15.534], [4.312, 9.898, 22.57], [0.812, 0.865, 21.174], [0.812, 4.646, 22.56], [7.738, 3.685, 18.804], [4.314, 8.644, 20.987], [1.046, 0.092, 14.165], [7.811, 4.644, 22.559], [4.482, 10.239, 17.374], [2.562, 0.548, 22.991], [7.971, 7.666, 17.32], [2.239, 10.024, 18.516], [6.191, 10.162, 19.236], [2.564, 7.234, 21.467], [9.559, 3.352, 22.934], [9.67, 9.898, 18.659], [0.581, 1.99, 17.326], [4.307, 8.663, 18.841], [0.805, 8.659, 18.89], [9.565, 8.605, 22.944], [7.871, 8.898, 18.87], [9.499, 2.227, 19.333], [10.23, 9.277, 15.168], [7.813, 6.12, 21.175], [9.561, 1.983, 21.462], [6.093, 7.618, 19.305], [9.564, 7.235, 21.468], [2.564, 5.793, 22.988], [2.044, 1.044, 15.618], [9.534, 7.422, 19.351], [9.549, 4.749, 19.182], [2.522, 2.441, 19.145], [2.563, 3.353, 22.926], [0.808, 3.392, 20.976], [9.563, 0.548, 22.995], [2.562, 1.981, 21.457], [7.812, 3.392, 20.973], [2.124, 8.894, 14.264], [9.562, 5.793, 22.988], [0.814, 6.117, 21.174], [2.598, 7.619, 19.392], [0.812, 8.643, 20.986], [8.146, 8.657, 15.317], [0.812, 9.899, 22.569], [6.063, 7.235, 21.467], [6.061, 3.35, 22.927], [0.898, 7.509, 15.205], [6.051, 2.22, 19.346], [9.881, 1.56, 14.567], [4.314, 6.117, 21.17], [2.562, 8.605, 22.94], [7.876, 10.36, 14.245], [9.469, 4.142, 14.801], [4.28, 9.021, 11.798], [7.862, 2.928, 10.821], [0.422, 4.544, 17.056], [4.418, 7.271, 17.41], [4.615, 3.15, 13.703], [2.355, 10.125, 10.197], [3.812, 8.47, 13.53], [0.437, 6.258, 13.648], [6.326, 6.35, 17.623], [1.584, 1.032, 11.192], [6.704, 5.025, 13.978], [9.206, 5.695, 13.842], [6.112, 0.882, 17.802], [2.538, 6.49, 15.669], [3.305, 4.866, 17.756], [9.308, 1.033, 17.7], [5.031, 7.211, 11.353]]}, "structure_after_r2SCAN": {"cell_angstrom": [10.5, 10.5, 28.0], "elements": "Si O O O O O Si Si Si O O Si O O O O Si O Si O O Si Si O O O Si O O Si O O Si Si O Si O Si O O Si Si Si O O O O O Si O O O O O O O O O Si O O O Si O Si O Si O O O Si O Hf Hf Hf O O O O O O O O O O O O Hf Hf Hf O O Hf Hf Hf O Hf Hf O Hf Hf O O O O O Hf O O O Hf Hf O Hf O O O Hf O Hf O O O O O O O O Hf O O O O O O Hf Hf Hf O Hf O O O O O O O Mg O O O O Mg O Mg Mg O Ta Ta O O Mg Mg", "tags": "1110001011101001010110000001010001111000110010010101001010110110100101012222112221122111111211222121212111221111211122122111122222122121222111221111111111111111111", "positions_angstrom": [[9.69, 5.859, 10.834], [8.962, 5.047, 9.611], [4.774, 0.248, 9.767], [1.648, 9.165, 5.383], [3.771, 7.743, 5.005], [7.476, 1.032, 5.646], [2.902, 3.264, 13.197], [8.667, 5.42, 8.059], [8.243, 1.662, 13.729], [0.091, 10.69, 12.327], [4.302, 2.721, 17.302], [5.131, 8.196, 5.792], [8.268, 9.726, 11.306], [7.151, 5.95, 7.939], [3.136, 3.356, 6.948], [8.27, 7.899, 13.236], [9.757, 3.975, 6.037], [8.929, 5.177, 12.108], [4.71, 3.02, 6.92], [0.604, 2.908, 10.947], [2.053, 4.245, 9.157], [0.182, 9.459, 5.999], [2.316, 7.725, 5.701], [6.136, 0.165, 7.668], [9.752, 8.157, 5.662], [8.655, 4.036, 7.225], [6.038, 0.501, 6.109], [4.516, 6.925, 13.308], [9.465, 2.635, 5.232], [1.533, 4.16, 10.711], [4.958, 1.707, 5.982], [1.26, 6.576, 5.282], [10.224, 6.617, 5.847], [5.531, 6.504, 14.482], [6.263, 3.904, 11.727], [6.038, 3.81, 13.27], [9.173, 7.166, 15.487], [5.891, 5.716, 6.95], [1.317, 1.88, 8.25], [0.708, 3.971, 6.754], [5.815, 1.222, 8.935], [3.467, 6.488, 16.622], [0.189, 0.71, 8.409], [9.818, 6.382, 7.418], [6.737, 7.513, 11.083], [0.458, 9.828, 7.575], [9.933, 0.17, 5.283], [7.114, 1.64, 9.726], [9.016, 1.282, 6.0], [8.564, 1.716, 12.074], [6.062, 6.858, 5.776], [10.136, 0.594, 9.935], [9.345, 1.273, 7.62], [4.539, 5.926, 7.842], [2.779, 4.101, 11.787], [2.402, 7.455, 7.312], [9.376, 7.433, 10.856], [9.585, 5.311, 5.109], [9.32, 0.418, 11.326], [7.639, 5.578, 17.253], [4.741, 8.423, 7.363], [4.801, 5.892, 15.842], [8.073, 8.147, 11.576], [5.104, 2.772, 8.465], [3.7, 9.646, 10.288], [5.697, 9.625, 5.286], [1.774, 3.389, 7.819], [0.764, 5.598, 10.884], [5.662, 4.224, 6.351], [6.309, 7.816, 15.043], [3.788, 7.325, 8.118], [3.797, 7.953, 9.649], [4.053, 5.239, 22.494], [7.553, 10.492, 22.512], [5.802, 2.575, 21.397], [7.553, 1.46, 21.12], [0.432, 7.991, 17.219], [1.905, 3.927, 14.335], [5.804, 9.198, 22.881], [4.054, 3.986, 20.909], [7.556, 9.241, 20.926], [7.383, 2.669, 17.391], [7.186, 10.653, 16.989], [5.8, 6.387, 22.926], [5.799, 1.141, 22.933], [2.334, 1.719, 12.97], [7.084, 2.755, 13.999], [0.323, 3.943, 18.762], [2.527, 1.595, 17.422], [4.165, 4.133, 18.798], [5.718, 5.316, 18.817], [4.053, 1.459, 21.112], [9.294, 6.638, 17.588], [0.372, 3.524, 15.477], [4.052, 10.494, 22.509], [0.552, 1.46, 21.112], [0.552, 5.241, 22.499], [7.497, 4.223, 18.74], [4.055, 9.239, 20.925], [0.898, 0.476, 14.145], [7.551, 5.239, 22.497], [4.231, 10.755, 17.349], [2.303, 1.144, 22.93], [7.78, 8.195, 17.229], [2.0, 10.533, 18.481], [5.969, 10.736, 19.219], [2.304, 7.829, 21.406], [9.299, 3.947, 22.872], [9.431, 10.435, 18.576], [0.369, 2.475, 17.312], [4.034, 9.181, 18.764], [0.547, 9.183, 18.823], [9.306, 9.2, 22.882], [7.624, 9.442, 18.78], [9.241, 2.784, 19.267], [10.038, 9.652, 15.118], [7.553, 6.715, 21.114], [9.302, 2.578, 21.401], [5.85, 8.173, 19.218], [9.304, 7.83, 21.407], [2.304, 6.388, 22.927], [1.796, 1.525, 15.609], [9.278, 7.976, 19.292], [9.329, 5.291, 19.133], [2.28, 2.973, 19.115], [2.304, 3.948, 22.864], [0.548, 3.987, 20.915], [9.304, 1.143, 22.934], [2.303, 2.576, 21.395], [7.552, 3.988, 20.912], [1.951, 9.279, 14.262], [9.302, 6.388, 22.927], [0.554, 6.712, 21.113], [2.346, 8.146, 19.338], [0.553, 9.238, 20.925], [7.98, 9.009, 15.199], [0.553, 10.494, 22.508], [5.803, 7.83, 21.405], [5.802, 3.946, 22.866], [0.704, 7.904, 15.164], [5.798, 2.783, 19.295], [9.72, 1.926, 14.51], [4.054, 6.712, 21.108], [2.303, 9.2, 22.879], [7.718, 10.704, 14.173], [9.29, 4.496, 14.798], [4.113, 9.143, 11.778], [7.66, 3.132, 10.727], [0.222, 5.014, 16.988], [4.165, 7.796, 17.319], [4.479, 3.432, 13.68], [2.249, 10.242, 10.158], [3.533, 8.589, 13.469], [0.279, 6.624, 13.619], [6.108, 6.884, 17.529], [1.502, 1.194, 11.147], [6.533, 5.3, 13.976], [9.05, 6.034, 13.815], [5.864, 1.405, 17.763], [2.384, 6.914, 15.549], [3.031, 5.399, 17.742], [9.058, 1.572, 17.637], [4.92, 7.354, 11.35]]}, "run_times": ["melt and quench of 2 cells with the learned potential PET-MAD, 64 runs (163 atoms): 2,509 to 5,820 s each on 4 vCPUs (AMD EPYC, Intel Xeon).", "r²SCAN relaxation, 128 runs (163 atoms): 96 to 949 s each on 16 vCPUs (AMD EPYC, Intel Xeon).", "HSE06 single point, 4 runs (163 atoms): 372 to 1,101 s each on 16 vCPUs (AMD EPYC, Intel Xeon)."]}